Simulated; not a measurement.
{"material": "amorphous SiO₂/largely crystalline HfO₂ with an oxide layer of Ho, at 10.9×10¹⁴ cations/cm²", "family": "thinner and thicker dipole layers between amorphous silica and largely crystalline hafnia", "design": {"dopant": "Ho", "codopant": null, "share": 50, "cations": 12}, "added_cations_1e14_per_cm2": {"Ho": 10.88}, "method": "Learned potentials made this structure. NEP89 quenched the two films, and PET-MAD relaxed them, and then, with every mass set to 25 u, melted the middle of the stack at 5000 K, held it at 3200 K for 4.5 ps, cooled it to 1400 K in 9 ps and then to 100 K, and relaxed it. r²SCAN in our DFT code at 500 eV (PAW, Γ point, dipole correction) then relaxed it for up to 12 steps, towards 0.12 eV/Å. Atoms tagged 0 stayed where the potentials put them, and those tagged 2 moved as one body. The undoped stacks' and crystalline oxides' values were calculated beforehand in our DFT code, with the same PAW files. A threshold shift is the vacuum step of a blank, which is the same stack with a layer of HfO₂, less this stack's. The learned potential is poor for open 4f shells, so it melted Y in place of Ho, and only the DFT relaxation tells the two apart. There Ho is trivalent, with its 4f electrons held in the core, so their levels are left out of the gap. The blank's layer has as many cations as this one. What HSE06 adds to the blank is taken from a blank with eight. No cell was tested for whether bonds still join the silica to the hafnia.", "check_against_measurements": "At this dose the method failed its check. With La, Al and Y, mean shifts from the blank were 0.37 V off, where predicting no shift gives 0.29, though the three came out in the measured order. From the stack with no layer, which wasn't the check's zero, they were 0.20 V off. The measured values were interpolated or scaled from other doses, and the other elements and quantities are unchecked at this one. No measured shift was compared for Ho.", "limits": "There is no silicon channel, gate metal or fixed charge, and the layer was put at the interface by hand. The potentials have no explicit long-range electrostatics. PET-MAD's energies favour large dipoles more than r²SCAN's do, so it probably exaggerates differences between layers. The slab's free faces can set its gap. The melt's height is fixed by an assumed volume for each oxide, which the added thickness mostly repeats.", "note": "This is one small glass. Its step scatters from glass to glass by 0.6 to 1.2 V, depending on the layer, so only the mean of many is a prediction. A state's shares are as our DFT code divides it among the atoms, and another division would give other shares.", "caution": "Some of these results are doubtful; see the notes after them.", "zero_of_the_shifts": "The blank only adds HfO₂ to HfO₂, which should shift nothing, yet its vacuum step lies 0.41 ± 0.05 V from that of the stack with no layer, for an unknown cause. So the zero of these shifts is unsure by about that much, and those from the blank were mostly more negative than the measured ones.", "threshold_shift_of_all_cells_V": {"mean": -0.715, "standard_error": 0.075, "cells": 128, "mean_from_the_stack_with_no_layer": -0.305}, "r2SCAN": {"vacuum_step_hafnia_less_silica_eV": -0.89, "slab_gap_eV": 3.758, "highest_filled_state_shares": {"Si": 0.0, "O": 0.95, "Hf": 0.04, "Ho": 0.01}, "lowest_empty_state_shares": {"Si": 0.06, "O": 0.52, "Hf": 0.02, "Ho": 0.4}, "threshold_shift_V": -0.458, "largest_force_left_eV_per_angstrom": 1.501, "dopants": {"Ho": {"effective_coordination_number": 5.54, "oxygen_bond_angstrom": 2.256, "share_of_its_oxygens_on_Si": 0.48, "share_of_its_oxygens_on_Hf": 0.6}}, "Si_O_Si_bridges": 36, "oxygens_on_one_Si": 24, "O_O_bonds": 0}, "structure_from_the_learned_potentials": {"cell_angstrom": [10.5, 10.5, 31.0], "elements": "Si O Si Si Si O O O O Si O O Si O O O O O Si O O Si O O Si Si O Si O Si O O O O Si O O Si O Si O O O Si Si O Si Si Si O Si O O O Si O O O O O O O O Si O O O O O Si O O O Hf Hf Hf Hf Hf Hf O Hf O Hf O O O O O Hf Hf O O O O Hf O O O Hf O O O O O Hf O O O O Hf Hf Hf Hf O O O O O O O O Hf O Hf O O O Hf O O O O Hf O O O O Hf O Hf O O Hf O O O O Ho O O Ho Ho O O O Ho O Ho Ho Ho Ho Ho Ho O O O O Ho O Ho O O O O", "tags": "111101100011101111100011001001100010010001111001001111000110010000110111121221211111212122211222211112121211212212112211112112211122112222221222111111111111111111111111111111", "positions_angstrom": [[6.723, 6.098, 17.58], [9.541, 6.314, 13.463], [5.147, 4.912, 12.198], [2.635, 7.911, 9.624], [8.864, 7.868, 6.63], [6.246, 1.206, 13.764], [2.008, 7.712, 11.147], [5.533, 2.681, 6.967], [7.373, 4.471, 6.327], [2.384, 2.802, 9.183], [5.414, 8.382, 12.405], [9.251, 3.973, 10.564], [0.979, 7.183, 15.524], [10.433, 10.126, 8.858], [9.427, 7.888, 10.653], [9.067, 1.43, 10.045], [6.747, 6.887, 16.164], [3.315, 1.642, 9.962], [8.142, 7.558, 9.732], [9.747, 3.645, 5.679], [7.304, 3.575, 8.772], [9.928, 2.061, 6.059], [6.516, 5.459, 12.775], [10.137, 2.079, 12.21], [4.35, 5.27, 9.087], [6.373, 3.944, 7.478], [3.339, 9.388, 9.686], [0.784, 9.171, 7.846], [3.167, 4.187, 8.968], [2.081, 0.224, 14.099], [2.493, 0.012, 15.706], [6.188, 0.344, 5.949], [8.029, 0.079, 7.794], [1.421, 7.861, 8.532], [10.048, 2.569, 10.704], [2.064, 2.247, 7.72], [4.922, 0.519, 8.301], [10.336, 5.084, 14.167], [10.311, 8.581, 6.709], [8.949, 4.845, 6.46], [3.718, 6.763, 9.167], [6.92, 8.498, 10.242], [4.944, 3.354, 12.853], [8.462, 4.606, 9.315], [4.216, 0.285, 9.726], [1.906, 10.106, 7.163], [2.13, 1.106, 6.586], [7.47, 0.076, 13.914], [5.07, 1.144, 6.801], [5.334, 5.141, 7.819], [6.297, 9.332, 11.475], [8.782, 0.822, 14.442], [5.372, 0.052, 10.857], [7.789, 5.968, 9.843], [7.746, 10.481, 6.188], [3.649, 1.097, 6.003], [9.071, 6.394, 5.955], [5.01, 4.962, 10.58], [0.396, 5.658, 15.607], [9.815, 1.931, 7.688], [0.899, 1.515, 5.588], [9.225, 3.934, 14.519], [9.45, 4.824, 8.017], [9.256, 0.728, 8.627], [8.181, 7.773, 8.115], [7.981, 8.925, 5.749], [0.583, 10.114, 13.936], [3.855, 5.579, 12.973], [8.751, 1.072, 5.471], [5.598, 2.631, 14.17], [6.481, 3.607, 15.094], [1.012, 2.852, 10.04], [7.153, 10.293, 19.334], [6.964, 9.118, 25.1], [3.103, 8.54, 17.95], [8.714, 6.534, 24.001], [5.211, 1.282, 23.998], [1.695, 0.122, 19.998], [5.212, 6.532, 24.002], [7.276, 2.49, 19.71], [6.985, 3.317, 21.532], [6.866, 9.562, 15.014], [8.748, 0.931, 18.904], [1.364, 9.931, 17.922], [1.71, 10.413, 25.469], [9.064, 4.009, 21.247], [10.467, 5.125, 23.522], [1.644, 9.295, 21.519], [10.463, 9.121, 25.1], [1.712, 6.532, 24.005], [10.459, 10.375, 23.516], [10.128, 2.384, 19.446], [1.206, 3.874, 21.399], [3.46, 10.37, 23.514], [10.463, 3.868, 25.102], [6.964, 2.395, 23.71], [1.71, 2.719, 25.526], [5.086, 6.529, 21.615], [8.79, 4.026, 19.046], [1.645, 1.366, 21.774], [8.985, 6.652, 21.962], [8.714, 7.97, 25.528], [1.893, 1.832, 13.861], [5.212, 10.411, 25.471], [6.756, 10.487, 21.339], [10.464, 7.651, 23.71], [3.459, 6.942, 19.142], [8.451, 2.493, 17.578], [8.71, 10.411, 25.475], [4.93, 5.404, 19.886], [8.714, 1.283, 24.0], [3.463, 9.118, 25.099], [10.217, 8.68, 21.563], [1.712, 7.972, 25.529], [5.515, 1.513, 21.865], [10.158, 10.463, 20.211], [6.964, 10.368, 23.515], [3.462, 7.644, 23.713], [3.391, 9.577, 19.599], [3.304, 4.352, 19.476], [1.715, 6.599, 21.941], [10.365, 2.374, 21.419], [10.462, 2.403, 23.708], [10.265, 2.151, 14.136], [1.65, 7.398, 14.059], [6.963, 7.645, 23.711], [8.709, 5.161, 25.472], [0.106, 10.117, 16.304], [8.471, 1.536, 21.892], [7.094, 5.062, 20.151], [5.212, 2.719, 25.525], [3.459, 5.118, 23.519], [0.128, 5.637, 21.173], [0.003, 7.457, 20.114], [6.96, 5.119, 23.517], [3.462, 2.396, 23.711], [5.21, 5.16, 25.475], [3.461, 3.867, 25.102], [8.714, 2.719, 25.528], [1.71, 1.284, 23.997], [8.277, 9.138, 21.564], [5.213, 7.97, 25.525], [6.963, 3.867, 25.1], [1.712, 5.162, 25.481], [5.794, 0.834, 16.951], [6.65, 7.278, 18.728], [4.633, 8.854, 16.823], [0.015, 8.072, 12.414], [5.547, 9.01, 21.352], [2.021, 7.208, 16.773], [3.48, 8.137, 21.365], [6.808, 9.21, 17.344], [7.988, 5.073, 17.476], [8.938, 10.16, 17.34], [5.116, 3.93, 21.261], [7.112, 7.336, 21.026], [0.967, 4.235, 13.444], [1.969, 5.304, 18.088], [4.785, 10.412, 15.234], [6.384, 2.847, 17.285], [3.463, 7.768, 12.79], [7.535, 5.545, 14.582], [3.187, 2.928, 21.156], [3.298, 9.965, 13.382], [10.287, 8.225, 15.735], [2.605, 1.756, 19.222], [0.039, 5.039, 19.116], [2.903, 3.852, 14.24], [7.552, 9.92, 12.419], [2.369, 1.869, 17.07], [2.493, 3.914, 16.44], [0.381, 1.619, 16.101], [4.297, 2.215, 15.08], [5.48, 5.039, 17.858]]}, "structure_after_r2SCAN": {"cell_angstrom": [10.5, 10.5, 31.0], "elements": "Si O Si Si Si O O O O Si O O Si O O O O O Si O O Si O O Si Si O Si O Si O O O O Si O O Si O Si O O O Si Si O Si Si Si O Si O O O Si O O O O O O O O Si O O O O O Si O O O Hf Hf Hf Hf Hf Hf O Hf O Hf O O O O O Hf Hf O O O O Hf O O O Hf O O O O O Hf O O O O Hf Hf Hf Hf O O O O O O O O Hf O Hf O O O Hf O O O O Hf O O O O Hf O Hf O O Hf O O O O Ho O O Ho Ho O O O Ho O Ho Ho Ho Ho Ho Ho O O O O Ho O Ho O O O O", "tags": "111101100011101111100011001001100010010001111001001111000110010000110111121221211111212122211222211112121211212212112211112112211122112222221222111111111111111111111111111111", "positions_angstrom": [[6.712, 6.228, 17.178], [9.633, 6.353, 13.326], [5.324, 4.986, 12.048], [2.657, 7.927, 9.584], [8.864, 7.868, 6.63], [6.653, 1.349, 13.49], [2.026, 7.696, 11.074], [5.533, 2.681, 6.967], [7.373, 4.471, 6.327], [2.384, 2.802, 9.183], [5.53, 8.804, 12.817], [9.269, 3.989, 10.543], [1.124, 7.196, 15.253], [10.433, 10.126, 8.858], [9.42, 7.931, 10.576], [9.035, 1.44, 10.022], [6.706, 7.026, 15.772], [3.333, 1.643, 9.964], [8.114, 7.546, 9.736], [9.747, 3.645, 5.679], [7.304, 3.575, 8.772], [9.928, 2.061, 6.059], [6.631, 5.657, 12.61], [10.015, 2.081, 12.18], [4.35, 5.27, 9.087], [6.373, 3.944, 7.478], [3.408, 9.379, 9.698], [0.784, 9.171, 7.846], [3.167, 4.187, 8.968], [2.094, 0.199, 13.645], [2.63, -0.071, 15.196], [6.188, 0.344, 5.949], [8.029, 0.079, 7.794], [1.421, 7.861, 8.532], [10.026, 2.569, 10.683], [2.064, 2.247, 7.72], [4.922, 0.519, 8.301], [10.41, 5.122, 14.015], [10.311, 8.581, 6.709], [8.949, 4.845, 6.46], [3.718, 6.763, 9.167], [6.811, 8.328, 10.377], [5.225, 3.395, 12.489], [8.462, 4.604, 9.305], [4.266, 0.297, 9.75], [1.906, 10.106, 7.163], [2.13, 1.106, 6.586], [7.77, 0.164, 13.764], [5.07, 1.144, 6.801], [5.334, 5.141, 7.819], [6.409, 9.404, 11.546], [9.114, 0.745, 14.427], [5.488, 0.079, 10.818], [7.788, 5.958, 9.824], [7.746, 10.481, 6.188], [3.649, 1.097, 6.003], [9.071, 6.394, 5.955], [5.153, 5.02, 10.454], [0.549, 5.667, 15.423], [9.815, 1.931, 7.688], [0.899, 1.515, 5.588], [9.287, 4.009, 14.424], [9.45, 4.824, 8.017], [9.256, 0.728, 8.627], [8.181, 7.773, 8.115], [7.981, 8.925, 5.749], [0.653, 9.991, 13.497], [3.974, 5.571, 12.774], [8.751, 1.072, 5.471], [5.758, 2.644, 13.832], [6.416, 3.687, 14.868], [1.016, 2.827, 10.054], [7.025, 10.55, 18.791], [6.951, 9.17, 24.536], [3.208, 8.585, 17.532], [8.701, 6.586, 23.437], [5.199, 1.334, 23.435], [1.757, 0.168, 19.492], [5.199, 6.584, 23.438], [7.238, 2.69, 19.165], [7.007, 3.446, 21.034], [7.049, 9.746, 14.861], [8.744, 1.021, 18.45], [1.484, 9.914, 17.471], [1.698, 10.465, 24.906], [9.085, 4.102, 20.683], [10.454, 5.177, 22.958], [1.641, 9.336, 20.984], [10.45, 9.173, 24.537], [1.699, 6.584, 23.442], [10.446, 10.427, 22.953], [10.103, 2.501, 18.898], [1.223, 3.932, 20.83], [3.448, 10.422, 22.951], [10.45, 3.921, 24.539], [6.951, 2.447, 23.147], [1.697, 2.771, 24.962], [5.09, 6.592, 21.187], [8.814, 4.118, 18.498], [1.655, 1.434, 21.246], [9.003, 6.746, 21.404], [8.701, 8.022, 24.964], [1.896, 1.817, 13.465], [5.199, 10.463, 24.907], [6.688, 10.546, 20.807], [10.451, 7.703, 23.147], [3.534, 7.009, 18.769], [8.372, 2.511, 17.047], [8.698, 10.463, 24.911], [4.919, 5.485, 19.457], [8.701, 1.335, 23.436], [3.45, 9.17, 24.535], [10.203, 8.749, 20.994], [1.7, 8.024, 24.965], [5.459, 1.567, 21.319], [10.204, 10.601, 19.702], [6.952, 10.42, 22.951], [3.449, 7.697, 23.149], [3.485, 9.653, 19.151], [3.347, 4.378, 18.997], [1.71, 6.665, 21.381], [10.387, 2.446, 20.864], [10.449, 2.455, 23.144], [10.412, 2.31, 14.051], [1.818, 7.356, 13.801], [6.951, 7.697, 23.148], [8.697, 5.213, 24.908], [0.111, 10.172, 15.926], [8.447, 1.627, 21.299], [7.089, 5.202, 19.684], [5.2, 2.771, 24.961], [3.446, 5.17, 22.955], [0.145, 5.712, 20.597], [0.0, 7.537, 19.542], [6.947, 5.171, 22.953], [3.449, 2.448, 23.148], [5.198, 5.212, 24.911], [3.448, 3.919, 24.538], [8.701, 2.772, 24.964], [1.697, 1.336, 23.433], [8.258, 9.232, 20.904], [5.2, 8.022, 24.962], [6.95, 3.919, 24.536], [1.7, 5.214, 24.918], [5.278, 1.043, 16.523], [6.655, 7.418, 18.31], [4.674, 8.904, 16.307], [0.105, 8.111, 12.29], [5.542, 9.04, 20.829], [2.194, 7.175, 16.45], [3.479, 8.184, 20.863], [6.729, 9.316, 17.0], [7.995, 5.227, 16.976], [8.978, 10.168, 17.005], [5.128, 4.003, 20.81], [7.095, 7.395, 20.576], [0.999, 4.211, 13.29], [2.044, 5.208, 17.556], [4.87, 10.278, 14.553], [6.274, 2.881, 17.022], [3.576, 7.744, 12.59], [7.614, 5.585, 14.439], [3.215, 2.973, 20.663], [3.26, 9.981, 12.821], [10.444, 8.245, 15.417], [2.709, 1.794, 18.755], [0.09, 5.092, 18.555], [3.027, 3.766, 13.842], [7.829, 9.966, 12.28], [2.887, 1.705, 16.6], [2.753, 3.797, 15.984], [0.693, 1.633, 15.843], [4.351, 2.041, 14.389], [5.496, 5.146, 17.436]]}, "notes_on_the_results": {"known_limit": "Where our DFT code holds a lanthanide's 4f shell in the core, it uses pslibrary's PAW files with an added f projector. That projector was set by agreement with VASP, so a repeat in VASP isn't wholly independent. "}, "run_times": ["melt and quench of 2 cells with the learned potential PET-MAD, 64 runs (174 atoms): 2,765 to 5,926 s each on 4 vCPUs (AMD EPYC, Intel Xeon).", "r²SCAN relaxation in our DFT code, 128 runs (174 atoms): 174 to 1,104 s each on 16 vCPUs (AMD EPYC, Intel Xeon).", "HSE06 single point in our DFT code, 4 runs (174 atoms): 585 to 1,023 s each on 16 vCPUs (AMD EPYC, Intel Xeon)."]}